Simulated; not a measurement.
{"formula": "C6H26N4O10S2", "space_group": "P-1", "property": "refractive index and optical absorption", "method": {"name": "r²SCAN+rVV10 by independent particles, moved to HSE06's gap, without excitons, local fields, phonons or spin–orbit coupling", "program": "dft", "known_error": "In our tests on three crystals of molecules or rare-gas atoms the refractive index was 6 to 9% too high, partly because their relaxed cells are denser than the measured ones."}, "notes": ["The onsets rest on HSE06's gap, which is too narrow in such crystals, and leave out excitons, which lower a real edge and so take back much of that error, or reverse it. In our two tests, that gap lay 0.3 and 0.4 eV above the measured edge of absorption.", "The remaining notes are on the crystal's structure and ground state.", "In a crystal of molecules, the gap in r²SCAN+rVV10 was typically 35 to 45% narrower than by G₀W₀ in our tests."], "structure": {"cell": {"a": 7.253, "b": 7.184, "c": 8.232, "alpha": 88.49, "beta": 101.35, "gamma": 113.53}, "sites": [["C", "2i", 0.0067, 0.4558, 0.0848], ["C", "2i", 0.2237, 0.3287, 0.2889], ["C", "2i", 0.392, 0.2515, 0.31], ["H", "2i", 0.0258, 0.2661, 0.6023], ["H", "2i", 0.031, 0.5666, 0.1836], ["H", "2i", 0.0798, 0.2119, 0.3097], ["H", "2i", 0.1315, 0.6795, 0.9084], ["H", "2i", 0.1596, 0.283, 0.0293], ["H", "2i", 0.1768, 0.8336, 0.5317], ["H", "2i", 0.2691, 0.4591, 0.3752], ["H", "2i", 0.229, 0.9358, 0.2866], ["H", "2i", 0.2473, 0.0458, 0.1011], ["H", "2i", 0.3164, 0.5248, 0.1029], ["H", "2i", 0.4384, 0.2341, 0.4418], ["H", "2i", 0.454, 0.0241, 0.2205], ["H", "2i", 0.4748, 0.6415, 0.7341], ["O", "2i", 0.1214, 0.7629, 0.4216], ["O", "2i", 0.1344, 0.0946, 0.8909], ["O", "2i", 0.2821, 0.2974, 0.6714], ["O", "2i", 0.3005, 0.9689, 0.7208], ["O", "2i", 0.4965, 0.7473, 0.0809], ["N", "2i", 0.1844, 0.3971, 0.1176], ["N", "2i", 0.3234, 0.05, 0.2217], ["S", "2i", 0.3059, 0.156, 0.7984]], "relaxed_in": "r²SCAN+rVV10", "starting_structure": "a measured one from the Crystallography Open Database"}, "values": {"refractive_index_at_long_wavelengths": 1.55, "electronic_permittivity": 2.39, "refractive_index_at_589_nm": 1.56, "refractive_index_at_589_nm_by_polarisation": {"at 42° from c": 1.55, "at 17° from b": 1.55, "at 50° from a": 1.57}, "birefringence_at_long_wavelengths": 0.014, "birefringence_at_589_nm": 0.014, "abbe_number": 84, "onset_of_direct_absorption_at_1_per_μm_eV": 8.0, "onset_above_band_gap_eV": 0.54, "onset_of_direct_absorption_at_10_per_μm_eV": 9.22, "direct_absorption_at_589_nm_per_μm": 0, "efficiency_of_an_ideal_solar_cell_0.5_μm_thick_by_direct_absorption_percent": 0.0}, "ground_state": {"method": "r²SCAN+rVV10", "program": "dft", "energy_above_hull_meV_per_atom": 86, "magnetic_order": "none"}, "notes_on_the_results": {"notes": ["Every transition is moved up by 1.32 eV, which makes the least direct gap 7.51 eV, as in HSE06. The band gap in HSE06 is 7.46 eV, and without phonons nothing is absorbed between the two.", "The transition across r²SCAN+rVV10's least direct gap, at Γ, is weak: its Kane energy 2|p|²/m is 0.02 eV, as a mean over polarisations. That is summed over the 2 transitions within about 0.03 eV of the lowest. The first transition at that point whose mean Kane energy is 1 eV or more lies 1.70 eV higher.", "Direct absorption that is under 1 per μm, but can still matter in a thick piece, begins at the least direct gap of 7.51 eV.", "Some polarisation reaches 1 per μm at 7.93 eV, and at 8.25 eV all of them do, a spread of 0.33 eV. The first polarisation lies at 24° from a and the last at 28° from b, 55° apart.", "Up to 15 eV, the mean ε₂, smoothed by 0.1 eV, has a peak of 3.5 at 14.3 eV."]}, "run_times": {"this_property": ["HSE06 single point with band energies (48 atoms, 18 k-points, bands at 7 k-points): 22 s on 16 vCPUs (AMD EPYC).", "r²SCAN+rVV10 single point with independent-particle optics (48 atoms, 48 k-points, 180 bands, k·p interpolation between the k-points): 37 s on 16 vCPUs (AMD EPYC).", "r²SCAN+rVV10 single point with independent-particle optics (48 atoms, 48 k-points, 1 k-point for the optics, 77 empty bands): 25 s on 16 vCPUs (AMD EPYC).", "Together these used 22 vCPU-minutes."]}}